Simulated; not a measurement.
{"formula": "NdVO4", "space_group": "I4_1/amd", "property": "the optical frequencies, with the atoms that move in each", "method": {"name": "lattice dynamics at Γ, starting from the crystal as relaxed in BLYP", "program": "our DFT code", "run_in": "BLYP", "as_run": ["Our DFT code calculated the vibrations at Γ by perturbation theory in BLYP, for the relaxed crystal."], "in_general": "The harmonic frequencies at the zone centre of the primitive cell are calculated in the ground state's own method and magnetic order, for a metal or an insulator. They leave out the longitudinal shift, anharmonicity and the rest of the zone, so they can't show that a crystal is stable. Against 15 or more crystals' measurements, r²SCAN's and HSE06's highest frequency was typically 2 or 3% off, more if soft. Our DFT code gives the force constants, or VASP the forces on displaced atoms, from which our own scripts take them. The scripts impose the crystal's symmetry and the acoustic sum rule, and find the modes.", "caveats": ["Our PAW files hold the 4f electrons of Nd in the core, as those of a trivalent ion, so its 4f moments and levels are left out unless a method treats that shell by name."]}, "notes": ["Our DFT code calculated the vibrations at Γ by perturbation theory in BLYP, for the relaxed crystal."], "values": {"lowest_optical_vibration_at_Γ_in_cm⁻¹": 103, "highest_vibration_at_Γ_without_the_longitudinal_shift_in_cm⁻¹": 843}, "structure": {"origin_choice": 2, "cell": {"a": 7.493, "c": 6.534}, "sites": [["Nd", "4a", 0, 0.75, 0.125], ["V", "4b", 0, 0.25, 0.375], ["O", "16h", 0, 0.0713, 0.2067]], "relaxed_in": "BLYP", "starting_structure": "a measured one from the Crystallography Open Database"}, "notes_on_the_results": {"notes": ["Optical vibrations at Γ in cm⁻¹, each with the element that has the largest share of its kinetic energy: 103 (100% O), 111 (×2, 72% Nd), 121 (90% Nd), 150 (×2, 62% O), 156 (×2, 39% Nd), 164 (100% O), 204 (45% O), 220 (×2, 71% O), 230 (53% O), 243 (×2, 94% O), 263 (100% O), 302 (×2, 82% O), 332 (100% O), 367 (100% O), 369 (×2, 88% O), 426 (70% O), 432 (100% O), 454 (78% O), 738 (×2, 66% O), 763 (60% O), 769 (65% O), 776 (×2, 68% O), 831 (100% O), 843 (100% O). In a polar crystal these are the transverse frequencies.", "Each element's frequency in cm⁻¹, if one of its atoms moved in every primitive cell, all in step, with the other atoms held, as a root mean square over sites and directions: Nd 133, V 487 and O 464. The root mean square of all the frequencies at Γ, with the three acoustic ones as zero, is 431 cm⁻¹."]}, "run_times": {"this_calculation": ["Our DFT code, BLYP DFPT Γ-point phonons with their ground state (12 atoms, 72 k-points): 17 s on 16 vCPUs (AMD EPYC)."]}}